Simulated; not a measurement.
{"formula": "BaBe2AsP", "space_group": "I4mm", "property": "Bader charges", "method": {"name": "r²SCAN, with Bader's analysis of the density", "program": "our DFT code", "known_error": "In our tests on over 100 crystals, our DFT code's and VASP's mean charges of an element differed by 0.01 e in the median, and by about 0.3 e at most, in perchlorates, where our DFT code's match a calculation with all the electrons."}, "notes": ["A Bader charge is not an oxidation state: in a salt it's usually smaller, and in an alloy it also counts how the atoms share the space.", "Our own script averages the atoms' charges, and gives any maximum of the density on a bond between two like atoms of a non-metal or metalloid to those atoms."], "caution": "The crystal's structure or ground state is in some doubt; see the notes after the results.", "structure": {"cell": {"a": 3.808, "c": 13.058}, "sites": [["Ba", "2a", 0, 0, 0], ["Be", "4b", 0, 0.5, 0.2433], ["As", "2a", 0, 0, 0.3448], ["P", "2a", 0, 0, 0.6496]], "relaxed_in": "r²SCAN", "starting_structure": "a calculated one from the Open Quantum Materials Database"}, "values": {"mean_charges_e": {"Ba": 1.37, "Be": 1.6, "As": -2.23, "P": -2.33}, "mean_basin_volumes_Å3": {"Ba": 25.2, "Be": 2.5, "As": 33.0, "P": 31.4}}, "ground_state": {"method": "r²SCAN", "program": "our DFT code", "energy_above_hull_meV_per_atom": 4, "magnetic_order": "none"}, "notes_on_the_results": {"notes": ["The remaining notes are on the crystal's structure and ground state.", "In r²SCAN, a gap as narrow as this crystal's is often half the real one, or less."]}, "run_times": {"this_property": ["Our DFT code, r²SCAN single point with Bader charges (5 atoms, 400 k-points): 18 s on 4 vCPUs (Intel Xeon)."]}}